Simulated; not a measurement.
{"formula": "Ca5Ga2Sb6", "space_group": "Pbam", "property": "point defect", "of": {"defect": "interstitial H"}, "method": {"name": "HSE06 supercell at one k-point, with the atoms held where r²SCAN+rVV10 left them after a search in PBEsol, and corrected for its size", "program": "VASP 6.6.1, with our DFT code for the band gap and the permittivities, and pydefect 0.10.1 for the correction", "known_error": "Hydrogen's levels were 0.09 eV from measured ones on average in eight semiconductors."}, "notes": ["Charges from +1 to −1 were calculated, in a supercell of 78 atoms whose images lie 12.1 Å apart. There, at one mean-value k-point, away from Γ, VASP relaxed twelve defect structures with PBEsol, and then, with r²SCAN+rVV10, the best at each charge that the defect held. A relaxation stops, often at its first step in the second functional, once it is predicted to gain under 4 meV more in the first or 8 meV in the second, and that gain is counted. One that runs out of steps may have up to 50 meV left. The size correction (after Kumagai and Oba) uses a static permittivity of 17 to 21 by axis, from our DFT code's perturbation theory with r²SCAN. That functional gives this crystal a direct gap of only 0.14 eV, so the permittivity is a rough one, from a coarse k-mesh that avoids the points of high symmetry.", "Only its likeliest places were calculated, so a lower one may have been missed. Only the nearest neighbours are listed, so longer bonds may be left out.", "The remaining notes are on the crystal's structure and ground state.", "The ground state's band edges weren't searched for again with spin–orbit coupling, so its gap with that may be too wide. The ground state's two gaps alone don't show whether spin–orbit coupling has inverted the bands."], "caution": "Some of these results are doubtful; see the notes after them.", "structure": {"cell": {"a": 12.056, "b": 13.959, "c": 4.439}, "sites": [["Ca", "2a", 0, 0, 0], ["Ca", "4g", 0.0914, 0.2475, 0], ["Ca", "4g", 0.1726, 0.516, 0], ["Ga", "4h", 0.1704, 0.7113, 0.5], ["Sb", "4g", 0.1624, 0.8219, 0], ["Sb", "4h", 0.0242, 0.4002, 0.5], ["Sb", "4h", 0.1553, 0.0922, 0.5]], "relaxed_in": "r²SCAN+rVV10", "starting_structure": "a calculated one from the Materials Project"}, "values": {"host_band_gap_eV": 0.37, "stable_charges": [1, -1], "further_charges_may_be_stable": true, "transition_levels": [{"charges": "+1/-1", "above_valence_band_eV": 0.06, "below_conduction_band_eV": 0.31}]}, "ground_state": {"method": "r²SCAN+rVV10", "program": "our DFT code", "energy_above_hull_meV_per_atom": 0, "magnetic_order": "none"}, "notes_on_the_results": {"notes": ["VASP then ran HSE06 on four of the defect's structures and on the perfect cell, with the atoms held. Those are the states that were stable in r²SCAN or might become so, and the hybrid hasn't tested any other charge. The valence-band top is the perfect cell's highest level, moved by r²SCAN's step from its k-point to the true top, and the gap of 0.4 eV is HSE06's by our DFT code. These values leave out spin–orbit coupling, which narrows the ground state's gap by 0.04 eV.", "As the Fermi level rises through the gap, the defect's charge goes from +1 to −1. (+1/−1) lies 0.06 eV above the valence-band top and 0.31 eV below the conduction-band bottom. It takes more than one electron at once, but there the charge 0 lies 0.05 eV higher by a hydrogen-like estimate, so near that a negative U isn't shown.", "Counting from the valence-band top, the study from r²SCAN+rVV10's energies, in the same gap, has (0/−1) shallow, about 0.016 eV from the valence-band top by a hydrogen-like model.", "At a charge of +1, it has 1 Sb at 1.78 Å. At a charge of −1, it has 1 Sb at 1.86 Å and 2 Ca at 2.22 Å.", "A charge of 0 came out stable in r²SCAN, and here its energy is only an estimate, so the level that skips it may be false.", "The level (+1/−1) lies so near the valence-band top that the charge +1 may not be stable.", "The remaining notes are on the crystal's structure and ground state.", "In r²SCAN+rVV10, a gap as narrow as this crystal's is often half the real one, or less."]}, "run_times": {"this_property": ["Our DFT code, r²SCAN single point (26 atoms, 12 k-points): 32 s on 4 vCPUs (AMD EPYC).", "Our DFT code, r²SCAN single point (26 atoms, 81 k-points): 24 s on 16 vCPUs (AMD EPYC).", "Our DFT code, r²SCAN single point with band energies, 4 runs (26 atoms, 40 k-points): from 21 s (bands at 7 k-points) to 43 s (bands at 71 k-points) on 16 vCPUs (AMD EPYC), summing to 1.8 min.", "Our DFT code, HSE06 single point with band energies, 3 runs (26 atoms, 12 k-points): from 6.2 min (bands at 3 k-points) to 8.9 min (bands at 6 k-points) on 32 vCPUs (AMD EPYC), summing to 22 min.", "Our DFT code, r²SCAN single point with band energies (26 atoms, 32 k-points, bands at 4 k-points): 18 s on 16 vCPUs (AMD EPYC).", "Our DFT code, r²SCAN DFPT permittivity and Born charges with their ground state (26 atoms, 12 k-points): 11 min on 16 vCPUs (AMD EPYC).", "Our DFT code, r²SCAN DFPT Γ-point phonons with their ground state (26 atoms, 12 k-points): 43 min on 16 vCPUs (AMD EPYC).", "pydefect, finite-size charge corrections, 14 runs: 2 to 3 s each on 4 vCPUs (AMD EPYC), summing to 29 s.", "Its runs, timed or not, include those on the perfect crystal, and the semilocal search for the defect's structures."]}}